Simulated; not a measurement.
{"formula": "PtO2", "space_group": "R-3m", "property": "band gap under pressure", "method": {"name": "r²SCAN+rVV10, from cells of slightly less and more volume with the shape and atoms relaxed, at 0 K", "program": "dft", "known_error": "In our tests of r²SCAN on nine mostly stiff crystals without moments, the gap's dE/d ln V was on average 1.0 eV from the measured one and its dE/dP 7 meV per GPa, though a soft crystal's error per GPa can be many times that."}, "notes": ["Its molecules, chains or layers are only weakly bound to one another, so the modulus, and any slope per GPa, is rough.", "The slopes leave out spin–orbit coupling, which can change them.", "The remaining notes are on the crystal's structure and ground state.", "In our tests on compounds of Rh, Ir, Pd, Pt or Au with oxygen or a halogen, the gap in r²SCAN+rVV10 was typically 30 to 50% narrower than HSE06's, which may itself be too wide."], "caution": "Some of these results are doubtful; see the notes after them.", "values": {"gap_slope_with_pressure_meV_per_GPa": -40.7, "gap_slope_with_log_volume_eV": 2.43, "least_direct_gap_slope_with_log_volume_eV": -0.11, "hydrostatic_bulk_modulus_GPa": 59.6}, "measured": ["Measured on PtO2 (Pa-3): bulk modulus 314 GPa."], "structure": {"cell": {"a": 3.116, "c": 12.64}, "sites": [["Pt", "3a", 0, 0, 0], ["O", "6c", 0, 0, 0.2592]], "relaxed_in": "r²SCAN+rVV10", "starting_structure": "a calculated one from the Alexandria database"}, "ground_state": {"method": "r²SCAN+rVV10", "program": "dft", "energy_above_hull_meV_per_atom": 78, "band_gap_eV": 1.59, "band_gap_with_spin_orbit_eV": 1.63, "magnetic_order": "none"}, "notes_on_the_results": {"notes": ["With 2% less and more volume (steps of 0.02 in ln V), and the shape and atoms relaxed, the pressure changes by +1.35 and −1.03 GPa, which is a bulk modulus of 59.6 GPa. Each 1% of volume changes a by 0.06% and c by 0.89%.", "The r²SCAN+rVV10 gap changes by −52 meV when squeezed and by +45 meV when stretched, so dE/d ln V is 2.43 eV and dE/dP is −40.7 meV per GPa.", "The least direct gap changes by +4 meV when squeezed and by 0 meV when stretched, so its dE/d ln V is −0.11 eV and its dE/dP is 1.8 meV per GPa. The two sides differ, so that slope is rough.", "A slope of under 1 eV in the volume is within the method's error, so even its sign is unsure.", "The remaining notes are on the crystal's structure and ground state.", "The crystal's relaxation began in space group P-1 with 3 atoms in the primitive cell, and ended within 0.03 Å of the higher symmetry of space group R-3m.", "The crystal lies 78 meV per atom above another structure of this formula, a measured one (COD 1530633) in space group Pnnm."]}, "run_times": {"this_property": ["r²SCAN+rVV10 relaxation in a fixed cell, 7 runs (3 atoms, 1,152 k-points): from 3 s (1 step) to 7 s (3 steps) on 16 vCPUs, summing to 34 s.", "r²SCAN+rVV10 single point with band energies, 3 runs (3 atoms): from 4 s (300 k-points, bands at 173 k-points) to 9 s (256 k-points, bands at 166 k-points) on 4 vCPUs, summing to 22 s.", "Together these used 11 vCPU-minutes."]}}